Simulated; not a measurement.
{"formula": "Ca(SH)Cl", "space_group": "C2/m", "property": "Bader charges", "method": {"name": "r²SCAN+rVV10, with Bader's analysis of the density", "program": "our DFT code", "known_error": "In our tests on over 100 crystals, our DFT code's and VASP's mean charges of an element differed by 0.01 e in the median, and by about 0.3 e at most, in perchlorates, where our DFT code's match a calculation with all the electrons."}, "notes": ["A Bader charge is not an oxidation state: in a salt it's usually smaller, and in an alloy it also counts how the atoms share the space.", "Our own script averages the atoms' charges, and gives any maximum of the density on a bond between two like atoms of a non-metal or metalloid to those atoms.", "The remaining notes are on the crystal's structure and ground state.", "The gap in r²SCAN+rVV10 is typically 20 to 30% too narrow, by our tests."], "structure": {"cell": {"a": 12.333, "b": 4.166, "c": 7.327, "beta": 102.36}, "sites": [["Ca", "4i", 0.2417, 0, 0.2378], ["H", "4i", 0.4737, 0, 0.6602], ["S", "4i", 0.3626, 0, 0.6121], ["Cl", "4i", 0.1347, 0, 0.8693]], "relaxed_in": "r²SCAN+rVV10", "starting_structure": "a calculated one, made by putting other elements into a structure from the Materials Project or the Crystallography Open Database and relaxing it with the learned potential PET-OMat"}, "values": {"mean_charges_e": {"Ca": 1.57, "H": 0.0, "S": -0.76, "Cl": -0.82}, "mean_basin_volumes_Å3": {"Ca": 13.5, "H": 7.0, "S": 33.8, "Cl": 35.7}}, "ground_state": {"method": "r²SCAN+rVV10", "program": "our DFT code", "energy_above_hull_meV_per_atom": 51, "magnetic_order": "none"}, "notes_on_the_results": {"notes": ["The basins leave out 2% of the cell, where the density is under 0.001 electrons per bohr³."]}, "run_times": {"this_property": ["Our DFT code, r²SCAN+rVV10 single point with Bader charges (8 atoms, 225 k-points): 26 s on 4 vCPUs (Intel Xeon)."]}}